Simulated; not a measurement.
{"formula": "Sc4FeGe8", "space_group": "Pmm2", "property": "relaxed structure and formation energy", "method": {"name": "r²SCAN", "program": "dft", "known_error": "On magnetic metals in our tests, it missed measured formation enthalpies by 0.08 eV per atom and volumes by 2% on average. Its competing phases and elements may have used any of our builds. Put on one zero, their energies agreed within 0.13 meV per atom in nine of ten, but about one magnetic run in fifty ended in another state."}, "notes": ["The hull is built from a list of measured and predicted phases of these elements, in the same method. Most of those were relaxed by a learned potential and then loosely by DFT, which in a few left the potential's cell as it was.", "In our tests the cohesive energies of 22 transition metals missed by 0.4 eV per atom on average, and a compound carries its elements' errors in proportion.", "The states at the Fermi level are averaged over about 0.1 eV.", "A label such as Sc1 counts that element's sites, in the structure's order.", "The formation energy is relative to hcp Sc (ferromagnetic in r²SCAN, unlike the real metal; the moments lower that metal by about 40 meV per Sc atom), ferromagnetic bcc Fe and diamond Ge.", "Our list of phases has no other structure of this formula, so none was compared.", "r²SCAN puts the magnetic metals Cr, Fe and Co too low in energy beside many of their compounds, so one that has been made can seem unstable, most of all where that element is among its competing phases. In our tests, the formation energies of CoSb, Co₂P, Zr₂Co, HfCo₂, FeGe, FeSi and Cr₃Si lay about 0.1 to 0.2 eV per atom above measured ones, but those of Pt's alloys with Cr or Fe (CrPt₃, FePt, FePt₃ and Fe₃Pt) lay about as far below.", "r²SCAN can give a metal moments that are too large, or that the real one lacks, and can choose the wrong order."], "values": {"formation_energy_eV_per_atom": -0.485, "energy_above_hull_meV_per_atom": 77, "cohesive_energy_eV_per_atom": 4.47, "band_gap_eV": 0.0, "states_at_fermi_level_per_eV_per_atom": 0.35, "unenhanced_sommerfeld_coefficient_mJ_per_K2_per_mol_of_atoms": 0.81, "density_g_per_cm3": 5.82, "volume_Å3_per_atom": 17.91, "magnetic_order": "antiferromagnetic", "kind_of_order_is_decided_in_this_method": true, "net_moment_μB_per_formula_unit": 0.0, "dimensions_of_bonding": 3, "is_polar": true, "nearest_neighbours_Å": {"Fe–Ge": 2.3, "Ge–Ge": 2.53, "Sc–Ge": 2.82}, "neighbours": {"Sc1": "10 Ge at 2.82 to 3.13 Å, 1 Fe at 3.31 Å and 2 Sc at 3.63 Å", "Sc2": "10 Ge at 2.82 to 3.00 Å", "Sc3": "10 Ge at 2.83 to 3.06 Å and 2 Sc at 3.63 Å", "Sc4": "10 Ge at 2.91 to 3.29 Å and 4 Fe at 3.08 Å", "Fe": "5 Ge (3 at 2.30 and 2 at 2.31 Å) and 5 Sc (4 at 3.08 and 1 at 3.31 Å)", "Ge1 and Ge8": "4 Ge at 2.76 Å and 4 Sc at 2.92 to 2.95 Å", "Ge2": "1 Fe at 2.30 Å, 2 Ge at 2.53 Å and 6 Sc (4 at 2.91 and 2 at 3.00 Å)", "Ge3 and Ge7": "2 Ge at 2.56 Å (98° apart) and 6 Sc at 2.83 to 3.13 Å", "Ge4 and Ge6": "2 Fe at 2.30 to 2.31 Å (114 to 117° apart), 4 Ge at 2.76 Å and 4 Sc (2 at 2.82 to 2.88 and 2 at 3.23 to 3.29 Å)", "Ge5": "2 Ge at 2.53 Å (99° apart) and 6 Sc (4 at 2.82 and 2 at 3.24 Å)"}, "shortest_distances_of_other_pairs_Å": {"Fe–Fe": 3.86}, "lowest_mixture_of_other_formulas": [{"formula": "ScGe", "space_group": "Cmcm", "share_of_atoms": 0.59, "formation_energy_eV_per_atom": -0.895, "structure_is_from": "the Materials Project"}, {"formula": "Ge", "share_of_atoms": 0.244}, {"formula": "ScFe6Ge6", "space_group": "P6/mmm", "share_of_atoms": 0.167, "formation_energy_eV_per_atom": -0.21, "structure_is_from": "the Materials Project"}], "energy_above_that_mixture_meV_per_atom": 77}, "structure": {"cell": {"a": 3.856, "b": 3.941, "c": 15.324}, "sites": [["Sc", "1a", 0, 0, 0], ["Sc", "1b", 0, 0.5, 0.4866], ["Sc", "1c", 0.5, 0, 0.2009], ["Sc", "1d", 0.5, 0.5, 0.6943], ["Fe", "1a", 0, 0, 0.7843], ["Ge", "1a", 0, 0, 0.3456], ["Ge", "1a", 0, 0, 0.634], ["Ge", "1b", 0, 0.5, 0.1587], ["Ge", "1b", 0, 0.5, 0.8631], ["Ge", "1c", 0.5, 0, 0.5267], ["Ge", "1c", 0.5, 0, 0.8659], ["Ge", "1d", 0.5, 0.5, 0.0485], ["Ge", "1d", 0.5, 0.5, 0.3413]], "relaxed_in": "r²SCAN", "before_relaxation": {"source": "a guess, made by putting other elements into a known structure and scaling its cell", "space_group": "Pmm2", "cell": {"a": 3.887, "b": 3.937, "c": 15.399}, "sites": [["Sc", "1a", 0, 0, 0], ["Sc", "1b", 0, 0.5, 0.4877], ["Sc", "1c", 0.5, 0, 0.2001], ["Sc", "1d", 0.5, 0.5, 0.6985], ["Fe", "1a", 0, 0, 0.7799], ["Ge", "1a", 0, 0, 0.3454], ["Ge", "1a", 0, 0, 0.6323], ["Ge", "1b", 0, 0.5, 0.1617], ["Ge", "1b", 0, 0.5, 0.8626], ["Ge", "1c", 0.5, 0, 0.5241], ["Ge", "1c", 0.5, 0, 0.8643], ["Ge", "1d", 0.5, 0.5, 0.049], ["Ge", "1d", 0.5, 0.5, 0.3412]]}}, "notes_on_the_results": {"notes": ["DFT reaches this structure both by itself and after a learned potential has taken the relaxation's first steps. No distortion of lower symmetry was looked for, except any that an order of spins or orbitals brings, so the crystal may be unstable against one."]}, "run_times": {"relaxation_and_ground_state": ["The learned potential PET-OMat, first guess at the structure, which DFT may not use (13 atoms): 6 s on 4 vCPUs (AMD EPYC).", "r²SCAN single point, 5 runs (13 atoms): from 15 s (160 k-points, light settings) to 52 s (160 k-points, spin-polarised, light settings) on 4 vCPUs (Intel Xeon), summing to 3.4 min.", "r²SCAN single point, 15 runs (spin-polarised): from 20 s (13 atoms, 192 k-points, light settings) to 1.7 min (26 atoms, 196 k-points) on 16 vCPUs (Intel Xeon), summing to 12 min.", "r²SCAN relaxation, 4 runs (spin-polarised): from 36 s (13 atoms, 64 k-points, 5 steps) to 1.7 min (26 atoms, 100 k-points, 5 steps) on 16 vCPUs (Intel Xeon), summing to 4.5 min.", "r²SCAN single point with band energies (26 atoms, 196 k-points, bands at 102 k-points, spin-polarised): 3.5 min on 16 vCPUs (Intel Xeon).", "Together these used 5.5 vCPU-hours."]}}